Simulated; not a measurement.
{"formula": "CaPb3", "space_group": "Pm-3m", "property": "phonon-limited electrical resistivity", "method": {"name": "An attempt at harmonic phonons and their coupling to the electrons by linear response in r²SCAN, without spin–orbit coupling", "program": "dft", "known_error": "In our tests, several metals that have been made had an imaginary phonon in PBEsol, and of the 48 that didn't, three had one in r²SCAN."}, "caution": "The crystal's structure or ground state is in some doubt; see the notes after the results.", "values": {"resistivity_300K_microohm_cm": null}, "structure": {"cell": {"a": 4.914}, "sites": [["Ca", "1a", 0, 0, 0], ["Pb", "3c", 0, 0.5, 0.5]], "relaxed_in": "r²SCAN", "starting_structure": "a measured one from the Crystallography Open Database"}, "ground_state": {"method": "r²SCAN", "program": "dft", "energy_above_hull_meV_per_atom": 0, "magnetic_order": "none"}, "notes_on_the_results": {"notes": ["No value is given. In r²SCAN it has an imaginary harmonic phonon, of 2.9i meV at Γ. The crystal may distort, or be held by its atoms' own motion, or the functional may be wrong. A mode this small can also come from too few k-points. Over the three modes of that frequency, Pb has 79% of the atoms' mean square displacement and Ca 21%. Of the mean square motion between Pb and its nearest neighbours (Ca and Pb), 38% is along the bonds and the rest across them. Spin–orbit coupling is left out, which may matter with Pb.", "The remaining notes are on the crystal's structure and ground state.", "Learned potentials relaxed some other structures of this formula and put them higher, and DFT didn't calculate them, so one may still be lower."]}, "run_times": {"this_property": ["r²SCAN single point (4 atoms, 5×5×5 k-mesh): 4 s on 4 vCPUs (Intel Xeon Platinum 8488C).", "r²SCAN relaxation, 2 runs (4 atoms, 2 steps): 4 s (500 k-points) and 15 s (2,048 k-points) on 4 vCPUs.", "r²SCAN DFPT electron–phonon coupling with its ground state, Boltzmann resistivity and Eliashberg equations, stopped early after an imaginary phonon (4 atoms, 9×9×9 k-mesh, 3×3×3 q-mesh): 86 s on 16 vCPUs (AMD EPYC).", "Together these used 24 vCPU-minutes."]}}